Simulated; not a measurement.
{"material": "monolayer SnS on 1T-TaS₂", "family": "contacts to monolayer semiconductors", "design": {"channel": "SnS", "contact": "1T-TaS2", "face": null}, "system": "monolayer SnS on 1T-TaS₂", "channel": "SnS", "contact": "1T-TaS₂", "contact_structure": "1T", "contact_face": "(0001)", "method": "One unstrained sheet on a slab of the contact, relaxed in r²SCAN+rVV10 by our DFT code, with 0.1 eV of Gaussian smearing, from a structure that the learned potential PET-MAD had chosen and relaxed. The Fermi level and the electrostatic potential are from r²SCAN+rVV10 single points in our DFT code. The work of separation is from r²SCAN+rVV10 single points on the whole and its two parts, in our DFT code. The free sheet's HSE06 band edges, from our DFT code, with corrections for spin–orbit coupling and the k-mesh from r²SCAN+rVV10 in VASP 6.6.1 (our patched build), are placed by the electrostatic potential at the sheet's innermost atoms. The values are the cells' weighted mean. The contact's top face has distorted and its underside hasn't, so the change in the vacuum level is counted from that top face, with the sheet removed and the contact's atoms left in place. That face's work function is from a single point on each bare slab, in r²SCAN+rVV10 in our DFT code, and wasn't checked against experiment.", "check_against_measurements": {"summary": "Against published spectra of 18 monolayers on clean conductors (such as those of Bruix et al.), hole barriers were 0.20 eV off (root mean square, and 0.64 at worst), and the change from one channel to another 0.13 eV off, while three monolayer transistors' electron barriers (Xing et al. and Liu et al.) were 0.16 to 0.63 eV under the calculated ones. The change from one contact to another is much less sure: in those spectra it was 0.23 eV off, no better than predicting no change (0.20), and in devices, mostly of thicker flakes that were calculated as one sheet, it was 0.34 eV off against 0.42, a gain that rests on one laboratory's series, with only 5 of 14 large calculated changes measured at half their size or more. One more measured contact gave no result, as its relaxation didn't settle. A later comparison, with one spectrum each of MoSSe, WSSe, PtTe₂, phosphorene, arsenene and PbI₂ (such as that of Sakano et al.), was worse: their hole barriers were 0.38 eV off (0.73 for phosphorene), and a change of channel 0.41 eV, against 0.73 for predicting none. Beyond those, only the dichalcogenides of Mo and W, PtSe₂, InSe and GaSe were compared. The other properties, the metallic compounds and most of the other contacts weren't.", "properties": {"electron barrier": {"bar": "missed, with an error of 0.23 eV in a change of contact in spectra, against 0.20 for predicting no change, though it met the bar in devices and, over all the spectra, for a change of channel", "least_change_taken_as_resolved": "0.45 eV"}, "hole barrier": {"bar": "missed, with an error of 0.23 eV in a change of contact in spectra, against 0.20 for predicting no change, though it met the bar in devices and, over all the spectra, for a change of channel", "least_change_taken_as_resolved": "0.45 eV"}}, "failed": {"a barrier's change between two contacts, against spectra": "an error in a change of 0.23 eV, against a bar of 0.40 and 0.20 for predicting no change, though it beat that against devices"}}, "limits": "This is an ideal, clean and static contact to an undoped sheet, unlike a metal that is evaporated straight onto one. The free sheet's edges are moved rigidly, which leaves out the contact's screening of the gap and the mixing of their states. Barriers read from transistors can be far lower. Only pure Fe, Co and Ni have spin, and no charge density wave is looked for, though a contact's free top layer can relax into one. The sheet can shift one thin slab's work function by up to about 0.3 eV.", "definitions": "The electron barrier is the sheet's conduction edge less the Fermi level, and the hole barrier the Fermi level less its valence edge. The spacing is between the two facing planes of atoms. Each element of the sheet's lower face counts as a plane of its own, and the spacing is to the mean height of whichever lies lower. The work of separation parts the two without letting either relax.", "free_sheet": {"structure": "puckered", "lattice_A": [3.959, 4.351], "ionisation_energy_eV": 5.134, "electron_affinity_eV": 2.996}, "values": {"electron_barrier_eV": 1.801, "hole_barrier_eV": 0.337, "work_function_of_slab_underside_eV": 5.191, "work_function_of_bare_top_face_eV": 5.41, "vacuum_level_change_on_adding_sheet_eV": -0.569, "rigid_work_of_separation_J_per_m2": 0.388, "spacing_between_outer_planes_A": 2.982}, "cells": [{"contact_thickness": "2 layers", "contact_strains": [0.0269, -0.0228], "area_A2": 68.9, "weight": 1, "values": {"electron_barrier_eV": 1.801, "hole_barrier_eV": 0.337, "work_function_of_slab_underside_eV": 5.191, "work_function_of_bare_top_face_eV": 5.41, "vacuum_level_change_on_adding_sheet_eV": -0.569, "rigid_work_of_separation_J_per_m2": 0.388, "spacing_between_outer_planes_A": 2.982}, "largest_force_eV_per_A": 0.038, "structure_from_learned_potential": {"cell_A": [[0.0, 8.701, 0.0], [-7.919, -4.351, 0.0], [0.0, 0.0, 29.275]], "symbols": ["Sn", "Sn", "S", "S", "Sn", "Sn", "S", "S", "Sn", "Sn", "S", "S", "Sn", "Sn", "S", "S", "S", "S", "S", "S", "S", "S", "S", "Ta", "Ta", "Ta", "Ta", "Ta", "Ta", "Ta", "S", "S", "S", "S", "S", "S", "S", "S", "S", "S", "S", "S", "S", "S", "Ta", "Ta", "Ta", "Ta", "Ta", "Ta", "Ta", "S", "S", "S", "S", "S", "S", "S"], "positions_A": [[-8.117, 1.515, 19.345], [-6.147, 3.714, 22.259], [-8.12, 1.956, 21.907], [-6.142, 4.099, 19.718], [-8.107, 5.863, 19.321], [-6.143, 8.062, 22.247], [-8.113, 6.301, 21.891], [-6.133, 8.466, 19.712], [-4.156, 1.539, 19.361], [-2.174, 3.699, 22.275], [-4.159, 1.955, 21.928], [-2.177, 4.093, 19.739], [-4.144, 5.843, 19.353], [-2.18, 8.067, 22.242], [-4.156, 6.306, 21.906], [-2.183, 8.469, 19.702], [0.015, 0.076, 16.15], [-1.013, 3.247, 16.177], [-3.397, 0.752, 16.16], [-5.551, -1.777, 16.339], [-2.262, 6.277, 16.343], [-4.496, 3.875, 16.351], [-6.74, 1.349, 16.138], [-1.548, 1.411, 14.809], [-2.729, 4.448, 14.724], [-4.894, 2.227, 14.676], [-6.826, -0.655, 14.679], [-3.732, -1.334, 14.713], [-5.866, 5.118, 14.707], [-0.605, 6.8, 14.709], [-1.867, -0.536, 13.232], [-3.0, 2.533, 13.19], [-5.164, 0.119, 13.216], [-7.527, -2.427, 13.249], [-4.115, 5.641, 13.076], [-6.484, 3.204, 13.229], [-0.703, 4.948, 13.261], [0.0, 0.0, 10.024], [-1.131, 3.108, 10.024], [-3.394, 0.622, 10.024], [-5.656, -1.865, 10.024], [-2.262, 6.215, 10.024], [-4.525, 3.729, 10.024], [-6.787, 1.243, 10.024], [-1.508, 1.243, 8.516], [-2.64, 4.351, 8.516], [-4.902, 1.865, 8.516], [-7.164, -0.622, 8.516], [-3.771, -1.243, 8.516], [-6.033, 4.972, 8.516], [-0.377, 6.837, 8.516], [-1.885, -0.622, 7.0], [-3.017, 2.486, 7.0], [-5.279, 0.0, 7.0], [-7.542, -2.486, 7.0], [-4.148, 5.594, 7.0], [-6.41, 3.108, 7.0], [-0.754, 4.972, 7.0]]}, "structure_after_dft": {"cell_A": [[0.0, 8.701, 0.0], [-7.919, -4.351, 0.0], [0.0, 0.0, 29.275]], "symbols": ["Sn", "Sn", "S", "S", "Sn", "Sn", "S", "S", "Sn", "Sn", "S", "S", "Sn", "Sn", "S", "S", "S", "S", "S", "S", "S", "S", "S", "Ta", "Ta", "Ta", "Ta", "Ta", "Ta", "Ta", "S", "S", "S", "S", "S", "S", "S", "S", "S", "S", "S", "S", "S", "S", "Ta", "Ta", "Ta", "Ta", "Ta", "Ta", "Ta", "S", "S", "S", "S", "S", "S", "S"], "positions_A": [[-8.135, 1.534, 19.187], [-6.154, 3.717, 22.117], [-8.134, 1.975, 21.738], [-6.151, 4.115, 19.566], [-8.107, 5.88, 19.14], [-6.153, 8.063, 22.101], [-8.13, 6.312, 21.704], [-6.155, 8.489, 19.562], [-4.181, 1.558, 19.185], [-2.187, 3.696, 22.13], [-4.176, 1.959, 21.749], [-2.188, 4.109, 19.587], [-4.152, 5.836, 19.174], [-2.189, 8.089, 22.073], [-4.166, 6.33, 21.71], [-2.191, 8.494, 19.521], [0.063, 0.079, 16.114], [-1.035, 3.234, 16.116], [-3.357, 0.736, 16.09], [-5.543, -1.774, 16.276], [-2.224, 6.299, 16.307], [-4.451, 3.863, 16.305], [-6.714, 1.358, 16.12], [-1.461, 1.347, 14.716], [-2.728, 4.489, 14.672], [-4.855, 2.179, 14.627], [-6.895, -0.621, 14.653], [-3.683, -1.308, 14.664], [-5.851, 5.116, 14.665], [-0.528, 6.783, 14.671], [-1.846, -0.559, 13.158], [-2.973, 2.56, 13.143], [-5.174, 0.106, 13.185], [-7.491, -2.434, 13.171], [-4.114, 5.663, 13.03], [-6.448, 3.191, 13.19], [-0.704, 4.963, 13.188], [0.0, 0.0, 10.227], [-1.131, 3.108, 10.227], [-3.394, 0.622, 10.227], [-5.656, -1.865, 10.227], [-2.262, 6.215, 10.227], [-4.525, 3.729, 10.227], [-6.787, 1.243, 10.227], [-1.508, 1.243, 8.714], [-2.64, 4.351, 8.714], [-4.902, 1.865, 8.714], [-7.164, -0.622, 8.714], [-3.771, -1.243, 8.714], [-6.033, 4.972, 8.714], [-0.377, 6.837, 8.714], [-1.885, -0.622, 7.194], [-3.017, 2.486, 7.194], [-5.279, 0.0, 7.194], [-7.542, -2.486, 7.194], [-4.148, 5.594, 7.194], [-6.41, 3.108, 7.194], [-0.754, 4.972, 7.194]]}}], "notes_on_the_results": {"notes": ["the contact's top layer has distorted, by up to 0.25 Å, as in a charge density wave that fits this cell or by the sheet's pull, while the slab's bottom was held flat, so the barriers include any change that this makes in the contact"]}, "run_times": ["starting structure from the learned potential PET-MAD (58 atoms): 46 s on 16 vCPUs (AMD EPYC).", "r²SCAN+rVV10 relaxation in our DFT code (58 atoms): 343 s on 16 vCPUs (Intel Xeon).", "r²SCAN+rVV10 single point in our DFT code (58 atoms): 210 s on 16 vCPUs (Intel Xeon).", "r²SCAN+rVV10 single points on the whole and its two parts in our DFT code (58 atoms): 224 s on 16 vCPUs (Intel Xeon).", "single point in r²SCAN+rVV10, in our DFT code (42 atoms): 75 s on 8 vCPUs (AMD EPYC)."]}